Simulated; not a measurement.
{"formula": "NaCSO3Cl3·H2O", "space_group": "P2_1/c", "property": "band gap", "method": {"name": "HSE06, without phonons or spin–orbit coupling, but for the values that name the coupling", "program": "dft"}, "notes": ["HSE06's band edges were sought on its k-mesh, at points where the ground state's bands lie at or near their edges, and where its own levels pointed to a narrower gap. So a place that symmetry doesn't fix is usually taken from those bands, and is only rough.", "Coordinates of k are in the reciprocal axes of the conventional cell."], "structure": {"cell": {"a": 12.31, "b": 5.778, "c": 10.454, "beta": 105.18}, "sites": [["Na", "4e", 0.0964, 0.0478, 0.2242], ["H", "4e", 0.1275, -0.012, 0.8138], ["H", "4e", 0.1165, 0.1429, 0.9315], ["C", "4e", 0.3221, 0.583, 0.0573], ["S", "4e", 0.1732, 0.5446, 0.0639], ["Cl", "4e", 0.342, 0.0776, 0.4198], ["Cl", "4e", 0.3461, 0.62, 0.5354], ["Cl", "4e", 0.4119, 0.0203, 0.7062], ["O", "4e", 0.0825, 0.1096, 0.8384], ["O", "4e", 0.107, 0.6187, 0.9345], ["O", "4e", 0.1638, 0.6912, 0.1735], ["O", "4e", 0.166, 0.2025, 0.5894]], "relaxed_in": "r²SCAN+rVV10", "starting_structure": "a measured one from the Crystallography Open Database"}, "values": {"band_gap_eV": 6.28, "gap_type": "indirect", "valence_top_at": "Γ", "conduction_bottom_at": "near k = (0.49, 0.32, 0.01)", "least_direct_gap_eV": 6.4, "least_direct_gap_at": "Γ", "band_gap_with_spin_orbit_eV": 6.28}, "ground_state": {"method": "r²SCAN+rVV10", "program": "dft", "energy_above_hull_meV_per_atom": 138, "band_gap_eV": 5.01, "magnetic_order": "none"}, "notes_on_the_results": {"notes": ["Spin–orbit coupling doesn't change the gap in r²SCAN on this structure, and so is taken not to change HSE06's.", "The remaining notes are on the crystal's structure and ground state.", "Its volume ends 7% smaller than in the measured structure from which it began. The calculation leaves out thermal and zero-point expansion."], "on_the_method": {"known_error": "In our tests on 19 crystals other than halides to which it gave over 6 eV, HSE06 missed the measured gap, mostly an edge of absorption, by 0.65 eV on average, and was usually too narrow."}}, "run_times": {"this_property": ["HSE06 single point with band energies (48 atoms, 8 k-points, bands at 6 k-points): 36 s on 32 vCPUs (AMD EPYC).", "r²SCAN single point, 2 runs (48 atoms): 9 s (18 k-points) and 16 s (60 k-points) on 16 vCPUs (AMD EPYC).", "r²SCAN single point with band energies, 3 runs (48 atoms, 18 k-points): from 13 s (bands at 17 k-points) to 27 s (bands at 49 k-points) on 16 vCPUs (AMD EPYC), summing to 64 s.", "r²SCAN+SOC single point with band energies (48 atoms, 18 k-points, with a search for the band edges over many further k-points): 40 s on 16 vCPUs (AMD EPYC).", "Together these used 54 vCPU-minutes.", "Of these, the runs added for a study of the band edges with spin–orbit coupling (methods run: r²SCAN, r²SCAN+SOC) used 34 vCPU-minutes.", "A calculation may also rest on runs that weren't added for it."]}}